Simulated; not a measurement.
{"formula": "MoSi2O6", "space_group": "C2/c", "property": "phonon spectrum", "method": {"name": "harmonic phonons by finite displacements in r²SCAN+U", "program": "Our DFT code for the forces and phonopy 4.13 for the interpolation, with our own scripts for the force constants and sums", "known_error": "In our tests of r²SCAN, 11 of 136 crystals with a measured structure had an imaginary mode, and in 7 crystals whose lowest mode was at 20i to 73i cm⁻¹, VASP's lay within 9 cm⁻¹ of it."}, "notes": ["The force constants are from frozen waves at 6 distinct wavevectors, on a superlattice that is at least 10 Å across.", "The LO–TO splitting is from Born charges and ε∞ found by perturbation theory in our DFT code with PBEsol+U, on the crystal as relaxed in PBEsol+U, with a U of 4.38 eV on Mo, so the longitudinal modes and the highest frequency are less sure than the rest.", "The optical frequencies at Γ are without the shift of the longitudinal modes.", "The zone's boundary is listed only where a wave doubles the cell.", "The dispersion's lines are in the reciprocal axes of the conventional cell, and run from Γ up to the wave that doubles the primitive cell. A point with * is interpolated, which is least sure for the lowest branches, and can make a real mode imaginary. At ζ = 0 the longitudinal modes have their shift for that direction. A mode with * that lies below the lowest calculated one may be the interpolation's own error.", "A negative frequency is an imaginary one.", "Wavevectors q are in the reciprocal axes of the conventional cell.", "The remaining notes are on the crystal's structure and ground state.", "The gap in r²SCAN+U may be too narrow, but a U on Mo or W can also open a gap in a crystal that is really a metal.", "r²SCAN+U can choose the wrong magnetic order, or give one to a crystal that really has none."], "caution": "Some of these results are doubtful; see the notes after them.", "values": {"has_imaginary_modes": true, "most_imaginary_frequency_cm-1": -102, "most_imaginary_at": "Γ", "highest_frequency_cm-1": 1203, "optical_frequencies_at_gamma_cm-1": [-102, 105, 120, 127, 133, 168, 178, 184, 188, 224, 225, 229, 246, 256, 263, 281, 314, 319, 355, 358, 362, 376, 381, 387, 392, 443, 447, 447, 503, 507, 517, 564, 584, 591, 607, 636, 689, 795, 795, 796, 814, 821, 864, 884, 960, 1011, 1056, 1088, 1093, 1124, 1125], "highest_longitudinal_frequency_at_gamma_cm-1": 1203, "frequencies_at_zone_boundary_cm-1": {"q = (1/2, 1/2, 0)": [31, 55, 86, 92, 104, 109, 127, 133, 154, 184, 186, 193, 229, 243, 253, 254, 264, 278, 298, 300, 309, 348, 362, 367, 369, 381, 388, 393, 420, 458, 468, 480, 514, 538, 554, 575, 583, 622, 657, 697, 784, 800, 814, 818, 859, 863, 887, 951, 1062, 1086, 1088, 1093, 1126, 1172], "q = (1, 0, 0)": [48, 62, 76, 110, 118, 126, 129, 135, 143, 184, 211, 214, 222, 231, 244, 249, 258, 270, 286, 304, 326, 344, 360, 362, 375, 376, 388, 396, 433, 434, 466, 484, 507, 542, 550, 563, 568, 633, 663, 699, 788, 792, 802, 813, 818, 873, 942, 953, 1008, 1088, 1093, 1121, 1144, 1147], "q = (1/2, 1/2, 1/2)": [55, 74, 105, 119, 131, 142, 153, 158, 191, 199, 214, 225, 238, 248, 255, 262, 269, 283, 298, 300, 330, 331, 336, 343, 371, 374, 403, 420, 443, 455, 490, 491, 498, 520, 560, 569, 606, 614, 699, 705, 731, 732, 794, 794, 840, 855, 907, 913, 1029, 1051, 1137, 1137, 1157, 1167], "q = (0, 0, 1/2)": [67, 67, 103, 103, 136, 136, 172, 172, 181, 181, 219, 219, 246, 246, 250, 250, 278, 278, 307, 307, 317, 317, 328, 328, 369, 369, 412, 412, 454, 454, 491, 491, 514, 514, 563, 563, 620, 620, 709, 709, 720, 720, 814, 814, 837, 837, 916, 916, 1025, 1025, 1134, 1134, 1168, 1168], "q = (1, 0, 1/2)": [83, 83, 119, 119, 130, 130, 176, 176, 203, 203, 219, 219, 244, 244, 271, 271, 280, 280, 301, 301, 328, 328, 350, 350, 374, 374, 419, 419, 435, 435, 476, 476, 526, 526, 553, 553, 606, 606, 690, 690, 740, 740, 809, 809, 841, 841, 900, 900, 1054, 1054, 1141, 1141, 1154, 1154]}, "dispersion_cm-1": {"(ζ, 0, 0)": {"ζ = 0": [-102, 0, 0, 0, 105, 120, 127, 139, 168, 178, 184, 188, 224, 225, 229, 246, 263, 281, 291, 314, 319, 355, 361, 376, 381, 382, 387, 392, 443, 447, 447, 503, 507, 517, 564, 591, 591, 607, 660, 689, 795, 795, 814, 821, 864, 884, 899, 1011, 1049, 1056, 1088, 1093, 1124, 1125], "ζ = 1/6*": [-103, 24, 41, 43, 103, 120, 126, 137, 167, 167, 189, 195, 219, 226, 235, 248, 263, 283, 290, 314, 317, 356, 363, 373, 380, 384, 386, 391, 435, 452, 454, 494, 506, 524, 566, 585, 593, 607, 660, 690, 790, 799, 813, 821, 860, 884, 901, 1012, 1030, 1076, 1088, 1093, 1122, 1129], "ζ = 1/2*": [-83, 63, 87, 90, 106, 121, 124, 131, 160, 161, 188, 206, 217, 233, 250, 253, 267, 278, 296, 308, 310, 359, 360, 371, 371, 382, 388, 391, 418, 462, 473, 476, 500, 533, 568, 575, 583, 612, 662, 695, 784, 800, 813, 820, 832, 882, 914, 993, 1011, 1087, 1092, 1120, 1121, 1139], "ζ = 1": [48, 62, 76, 110, 118, 126, 129, 135, 143, 184, 211, 214, 222, 231, 244, 249, 258, 270, 286, 304, 326, 344, 360, 362, 375, 376, 388, 396, 433, 434, 466, 484, 507, 542, 550, 563, 568, 633, 663, 699, 788, 792, 802, 813, 818, 873, 942, 953, 1008, 1088, 1093, 1121, 1144, 1147]}, "(0, ζ, 0)": {"ζ = 0": [-102, 0, 0, 0, 105, 120, 127, 133, 168, 178, 187, 188, 224, 225, 229, 247, 256, 263, 282, 314, 319, 355, 358, 362, 376, 383, 392, 419, 443, 447, 464, 505, 507, 517, 564, 584, 591, 636, 641, 689, 795, 796, 796, 814, 821, 864, 884, 960, 1056, 1080, 1088, 1093, 1125, 1203], "ζ = 1/6*": [-104, 22, 45, 53, 107, 120, 126, 133, 165, 176, 177, 200, 223, 224, 238, 250, 258, 263, 282, 311, 317, 352, 360, 362, 376, 384, 392, 417, 438, 451, 460, 503, 512, 517, 557, 584, 591, 640, 641, 690, 794, 796, 797, 814, 820, 869, 885, 959, 1054, 1082, 1088, 1093, 1125, 1202], "ζ = 1/2*": [-79, 43, 79, 103, 115, 123, 125, 143, 164, 175, 181, 218, 223, 229, 240, 256, 264, 271, 284, 307, 309, 341, 359, 365, 375, 380, 395, 404, 430, 444, 459, 506, 510, 532, 534, 574, 586, 637, 658, 696, 792, 792, 800, 815, 816, 882, 897, 953, 1040, 1088, 1093, 1096, 1123, 1191], "ζ = 1": [48, 62, 76, 110, 118, 126, 129, 135, 143, 184, 211, 214, 222, 231, 244, 249, 258, 270, 286, 304, 326, 344, 360, 362, 375, 376, 388, 396, 433, 434, 466, 484, 507, 542, 550, 563, 568, 633, 663, 699, 788, 792, 802, 813, 818, 873, 942, 953, 1008, 1088, 1093, 1121, 1144, 1147]}, "(0, 0, ζ)": {"ζ = 0": [-102, 0, 0, 0, 107, 120, 127, 150, 168, 178, 184, 188, 224, 225, 231, 246, 259, 263, 281, 314, 319, 355, 358, 367, 376, 381, 387, 392, 443, 447, 503, 507, 514, 517, 564, 591, 607, 620, 636, 689, 795, 795, 814, 821, 830, 864, 884, 960, 1011, 1056, 1093, 1124, 1125, 1176], "ζ = 1/4*": [-66, 68, 86, 95, 123, 138, 152, 158, 173, 194, 201, 201, 204, 226, 254, 259, 265, 275, 278, 295, 302, 344, 353, 366, 373, 378, 389, 407, 423, 473, 494, 501, 519, 521, 551, 583, 608, 624, 649, 694, 765, 778, 803, 824, 826, 857, 897, 942, 1016, 1043, 1112, 1133, 1141, 1178], "ζ = 1/2": [67, 67, 103, 103, 136, 136, 172, 172, 181, 181, 219, 219, 246, 246, 250, 250, 278, 278, 307, 307, 317, 317, 328, 328, 369, 369, 412, 412, 454, 454, 491, 491, 514, 514, 563, 563, 620, 620, 709, 709, 720, 720, 814, 814, 837, 837, 916, 916, 1025, 1025, 1134, 1134, 1168, 1168]}}, "density_of_states": {"bin_width_cm-1": 100, "percent_of_modes": [4, 14, 16, 14, 9, 9, 5, 5, 8, 3, 4, 7], "percent_imaginary": 0.9}, "mean_frequency_cm-1": null, "zero_point_energy_meV_per_atom": null, "vibrational_entropy_J_per_K_mol_atoms": null, "isochoric_heat_capacity_J_per_K_mol_atoms": null}, "structure": {"cell": {"a": 9.721, "b": 9.066, "c": 5.367, "beta": 110.74}, "sites": [["Mo", "4e", 0, 0.107, 0.25], ["Si", "8f", 0.1939, 0.4188, 0.2473], ["O", "8f", 0.1233, 0.0643, 0.6337], ["O", "8f", 0.1399, 0.2508, 0.2092], ["O", "8f", 0.1386, 0.498, 0.4642]], "relaxed_in": "r²SCAN+U (U = 2.7 eV on Mo)", "starting_structure": "a calculated one from the Alexandria database"}, "ground_state": {"method": "r²SCAN+U", "program": "our DFT code", "energy_above_hull_meV_per_atom": 85, "magnetic_order": "ferromagnetic", "kind_of_order_is_decided_in_this_method": false}, "notes_on_the_results": {"notes": ["There are imaginary modes at 1 of the 6 wavevectors that were calculated. The lowest calculated mode is 102i cm⁻¹ at Γ. It has 45% of its kinetic energy on O, 44% on Mo and 11% on Si. O moves furthest. So the crystal would distort at 0 K, unless zero-point motion prevents it. Heat can make such a structure stable, which harmonic phonons can't show.", "The sums over the modes don't count as values, since they need every mode to be real. With every imaginary mode, which is 0.9% of all, taken as a real one of the same size, the sums over the zone give a mean frequency of 493 cm⁻¹, a zero-point energy of 91.7 meV per atom, and at 298 K an entropy of 15.5 and a heat capacity of 16.1 J/(K·mol of atoms).", "The forces are those of its calculated ferromagnetic order at 0 K.", "The remaining notes are on the crystal's structure and ground state.", "Started from a learned potential's guess instead, DFT relaxes the crystal into another form, with space group C2/c and 11.98 Å³ per atom, which is 5 meV per atom lower.", "Another structure of this formula, one from the Materials Project in space group C2/c too but with its atoms arranged differently, lies 5 meV per atom below the crystal.", "A U works against bonds between atoms of Mo or W, and favours moments in their place. In this crystal, atoms of Mo or W have moments, and their polyhedra share edges or faces. Not all such neighbours really bond. But if these do, their moments, their couplings and the gap may be false, and a form with shorter bonds may be more stable. An oxide may also seem much more stable than it is: of 36 with such moments, the U lowered the energy above the hull in 28, and by over 100 meV per atom in 11."]}, "run_times": {"this_property": ["Our DFT code, r²SCAN+U single point, 125 runs (spin-polarised): from 23 s (18 atoms, 128 k-points) to 2.5 min (36 atoms, 64 k-points) on 16 vCPUs (AMD EPYC), summing to 2.1 h.", "Our DFT code, PBEsol+U single point, 4 runs (18 atoms, spin-polarised): from 5 s (24 k-points, light settings) to 11 s (45 k-points) on 4 vCPUs, summing to 27 s.", "Our DFT code, PBEsol+U single point (18 atoms, 175 k-points, spin-polarised): 8 s on 16 vCPUs (AMD EPYC).", "Our DFT code, PBEsol+U search for the lowest filling of the orbitals, 2 runs (18 atoms, 12 k-points, spin-polarised, light settings): 4 to 23 s each on 4 vCPUs.", "Our DFT code, PBEsol+U relaxation (18 atoms, 45 k-points, spin-polarised, 6 steps): 18 s on 4 vCPUs (Intel Xeon 6975P-C).", "Our DFT code, PBEsol+U single point with band energies (18 atoms, 175 k-points, bands at 108 k-points, spin-polarised): 3 s on one H100 GPU.", "Our DFT code, PBEsol+U single point with band energies (18 atoms, 175 k-points, bands at 21 k-points, spin-polarised): 7 s on 16 vCPUs (AMD EPYC).", "Our DFT code, PBEsol+U DFPT permittivity and Born charges with their ground state (18 atoms, 120 k-points, 480-point k-mesh for the field's response in a reduced basis, 800-point k-mesh for the sum of the electric susceptibility, spin-polarised): 8.0 min on 16 vCPUs (Intel Xeon).", "phonopy, phonon spectrum and thermal properties from given force constants (18 atoms): 6 s on 4 vCPUs (AMD EPYC).", "phonopy, phonon density of states from given force constants (18 atoms): 3 s on 4 vCPUs (AMD EPYC).", "phonopy, phonon dispersion from given force constants (18 atoms): 2 s on 4 vCPUs (AMD EPYC).", "Together these used 36 vCPU-hours and 3 s of an H100."]}}